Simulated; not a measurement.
{"formula": "Tb3Cu3Sb4", "space_group": "I-43d", "property": "point defect", "of": {"defect": "Gd on Tb's site"}, "method": {"name": "r²SCAN supercell at one k-point, searched from several starting structures in PBEsol, corrected for its size, and set against HSE06's band edges, with the 4f electrons of Gd held in the core, as many as Gd³⁺ has, but put in the valence for a final correction to the energy", "program": "VASP 6.6.1, with our DFT code for the band edges and the permittivity, and pydefect 0.10.1 for the correction", "known_error": "This sort of defect wasn't checked systematically, but donors' levels deeper than 0.1 eV were 0.4 eV from measured ones on average, and anion vacancies' 0.6 eV; any level at which the 4f shell of Gd gains or loses an electron is missing, and so is any charge that needs one; formation energies were 0.5 eV off for Schottky and Frenkel pairs, nearly all in halides, and a like calculation of neutral oxygen vacancies was 0.8 eV off. The correction for Gd's 4f electrons hasn't been checked against measurement."}, "notes": ["Charges from +2 to −2 were calculated, in a supercell of 60 atoms whose images lie 9.6 Å apart. There, at one mean-value k-point, away from Γ, VASP relaxed 15 defect structures with PBEsol, and then, with r²SCAN, the best at each charge that the defect held. A relaxation stops, often at its first step in the second functional, once it is predicted to gain under 4 meV more in the first or 8 meV in the second, and that gain is counted. One that runs out of steps may have up to 50 meV left. The size correction (after Kumagai and Oba) uses a static permittivity of 27, from our DFT code's perturbation theory with r²SCAN. That functional gives this crystal a direct gap of only 0.46 eV, so the permittivity is a rough one, from a coarse k-mesh that avoids the points of high symmetry.", "An electron that might trap itself beside it wasn't sought. Only the nearest neighbours are listed, so longer bonds may be left out.", "The remaining notes are on the crystal's structure and ground state.", "Tb is calculated as trivalent, with its 4f electrons held in the core, so their moment and levels are left out. Its PAW file is pslibrary's, regenerated with an added f projector that was set by agreement with VASP.", "With spin–orbit coupling a gap in r²SCAN is usually too narrow, so it needn't be nearer the real one than the gap without.", "The ground state's values with spin–orbit coupling are our DFT code's without it, plus the changes that VASP finds in r²SCAN, since our DFT code can't add it with our PAW files that hold 4f electrons in the core."], "caution": "The crystal's structure or ground state is in some doubt; see the notes after the results.", "values": {"host_band_gap_eV": 0.58, "stable_charges": [0], "transition_levels": [], "formation_energy_with_fermi_level_at_valence_band_top_eV": {"0": -0.01}, "formation_energy_with_fermi_level_in_mid_gap_eV": -0.01, "growth_for_these_energies": {"favours_the_defect": "most", "chemical_potentials_from_elements_at_0_K_eV": {"Gd": -2.59, "Tb": -2.7}, "in_equilibrium_with": ["solid Gd₃Cu₃Sb₄ from the Materials Project"]}}, "structure": {"cell": {"a": 9.564}, "sites": [["Tb", "12a", 0.375, 0, 0.25], ["Cu", "12b", 0.875, 0, 0.25], ["Sb", "16c", 0.0787, 0.0787, 0.0787]], "relaxed_in": "r²SCAN", "starting_structure": "a calculated one from the Materials Project"}, "ground_state": {"method": "r²SCAN", "program": "our DFT code", "energy_above_hull_meV_per_atom": 0, "magnetic_order_without_4f_moments": "none"}, "notes_on_the_results": {"notes": ["Aligned by the mean electrostatic potential, HSE06's valence-band top lies 0.16 eV below r²SCAN's, and its conduction-band bottom 0.01 eV above r²SCAN's, whose gap is 0.41 eV with the supercell's settings. These values leave out spin–orbit coupling, which narrows the ground state's gap by 0.10 eV. The 4f electrons of Tb are held in the core, so any band edge, level or trapping that they would bring is left out. Unless it is said below, a deep level stays put while those edges move, so its depth changes by that edge's shift.", "The defect is neutral at every Fermi level, with no level in the gap.", "At a charge of 0, it has 4 Cu at 2.93 Å and 8 Sb at 3.27 to 3.37 Å, where Tb had 4 Cu at 2.93 Å and 8 Sb at 3.26 to 3.36 Å.", "The 4f electrons of Gd are held in the core, so any band edge, level or trapping that they would bring is left out. But the competing phases have those electrons in the valence. So VASP repeated the finished supercell that way at a charge of 0, with the atoms held and seven more unpaired electrons, and likewise the ferromagnetic metal. That moved the formation energy by +0.16 eV at 0, which the energies here include.", "When neutral it costs about nothing, so it mixes freely with the host.", "The remaining notes are on the crystal's structure and ground state.", "The ground state's band edges weren't searched for again with spin–orbit coupling, so its gap with that may be too wide.", "Without spin–orbit coupling, a narrow gap in r²SCAN of a compound of Sb, Te, Hg or Tl can be too wide as well as too narrow."]}, "run_times": {"this_property": ["Our DFT code, r²SCAN single point (20 atoms, 3×3×3 k-mesh): 27 s on 4 vCPUs (Intel Xeon).", "Our DFT code, HSE06 single point with band energies (20 atoms, 32 k-points, bands at 1 k-point): 5.8 min on 16 vCPUs (Intel Xeon).", "Our DFT code, r²SCAN single point with band energies (20 atoms, 4×4×4 k-mesh, bands at 4 k-points): 62 s on 4 vCPUs (Intel Xeon).", "Our DFT code, r²SCAN DFPT permittivity and Born charges with their ground state (20 atoms, 3×3×3 k-mesh): 4.4 min on 16 vCPUs (AMD EPYC).", "Our DFT code, r²SCAN DFPT Γ-point phonons with their ground state (20 atoms, 3×3×3 k-mesh): 13 min on 16 vCPUs (AMD EPYC).", "pydefect, finite-size charge corrections, 12 runs: 2 s each on 4 vCPUs (AMD EPYC), summing to 24 s.", "Its runs, timed or not, include those on the perfect crystal, and any on an element, but not those behind its hull of competing phases."]}}